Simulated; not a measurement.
{"formula": "ThMnPN", "space_group": "P4/nmm", "property": "band gap", "method": {"name": "HSE06, without phonons or spin–orbit coupling, but for the values that name the coupling", "program": "dft", "known_error": "In our tests on 44 magnetic insulators of 3d metals, HSE06 missed the measured gap, mostly an edge of absorption, by 0.7 eV on average, and was usually too wide."}, "notes": ["That is with the moments along c, and is only an estimate, since a magnet's band edges may be other states in the two methods.", "The remaining notes are on the crystal's structure and ground state.", "r²SCAN can choose the wrong magnetic order, or give one to a crystal that really has none."], "values": {"band_gap_eV": 1.52, "gap_type": "indirect", "valence_top_at": "Γ", "conduction_bottom_at": "Z", "least_direct_gap_eV": 1.68, "least_direct_gap_at": "Z", "band_gap_with_spin_orbit_eV": 1.49}, "structure": {"origin_choice": 2, "cell": {"a": 4.047, "c": 8.803}, "sites": [["Th", "2c", 0.25, 0.25, 0.3679], ["Mn", "2a", 0.75, 0.25, 0], ["P", "2c", 0.25, 0.25, 0.8447], ["N", "2b", 0.75, 0.25, 0.5]], "relaxed_in": "r²SCAN", "starting_structure": "a calculated one from the Open Quantum Materials Database"}, "ground_state": {"method": "r²SCAN", "program": "dft", "energy_above_hull_meV_per_atom": 0, "band_gap_eV": 0.82, "band_gap_with_spin_orbit_eV": 0.79, "magnetic_order": "antiferromagnetic"}, "notes_on_the_results": {"notes": ["The gap with spin–orbit coupling is HSE06's, less the 0.03 eV that the coupling takes from the gap in r²SCAN on this structure."]}, "run_times": {"this_property": ["HSE06 single point with band energies (8 atoms, 75 k-points, bands at 5 k-points, spin-polarised): 32 s on 16 vCPUs (Intel Xeon)."]}}